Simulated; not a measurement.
{"formula": "Mo3SCl7", "space_group": "P3m1", "property": "relaxed structure and formation energy", "method": {"name": "r²SCAN+U+rVV10 (U = 2.7 eV on Mo)", "program": "dft", "known_error": "On oxides and halides with a U in our tests, it missed measured formation enthalpies by 0.03 eV per atom and volumes by 2% on average. Its competing phases and elements may have used any of our builds. Put on one zero, their energies agreed within 0.13 meV per atom in nine of ten, but about one magnetic run in fifty ended in another state."}, "notes": ["The hull is built from a list of measured and predicted phases of these elements, in the same method. Most of those were relaxed by a learned potential and then loosely by DFT, which in a few left the potential's cell as it was.", "The energies of the metals with a U, and of O₂, F₂ and Cl₂, each have a shift that is fitted to measured formation enthalpies.", "A label such as Cl1 counts that element's sites, in the structure's order.", "The formation energy is relative to Mo's fitted energy, orthorhombic S₈ and Cl₂'s fitted energy.", "r²SCAN+U+rVV10 can choose the wrong magnetic order, or give one to a crystal that really has none."], "caution": "Some of these results are doubtful; see the notes after them.", "values": {"formation_energy_eV_per_atom": -1.199, "energy_above_hull_meV_per_atom": 18, "band_gap_eV": 2.74, "gap_is_direct": false, "least_direct_gap_eV": 2.84, "density_g_per_cm3": 3.61, "volume_Å3_per_atom": 23.74, "magnetic_order": "ferrimagnetic", "kind_of_order_is_decided_in_this_method": false, "net_moment_μB_per_formula_unit": 3.0, "dimensions_of_bonding": 2, "is_polar": true, "nearest_neighbours_Å": {"Mo–S": 2.45, "Mo–Cl": 2.48}, "neighbours": {"Mo": "1 S at 2.45 Å and 5 Cl (4 at 2.48 and 1 at 2.59 Å) [MoSCl₅ octahedron, angles 87 to 94°]", "S": "3 Mo at 2.45 Å", "Cl1": "3 Mo at 2.59 Å", "Cl2": "2 Mo at 2.48 Å (96° apart)", "Cl3": "2 Mo at 2.48 Å (90° apart)"}, "shortest_distances_of_other_pairs_Å": {"Mo–Mo": 3.51}, "lowest_mixture_of_other_formulas": [{"formula": "MoCl3", "space_group": "C2/m", "share_of_atoms": 0.849, "formation_energy_eV_per_atom": -1.308, "structure_is_from": "the Materials Project"}, {"formula": "Mo2S3", "space_group": "P2_1/m", "share_of_atoms": 0.151, "formation_energy_eV_per_atom": -0.707, "structure_is_from": "the Materials Project"}], "energy_above_that_mixture_meV_per_atom": 18}, "structure": {"cell": {"a": 7.195, "c": 5.824}, "sites": [["Mo", "3d", 0.1625, 0.8375, 0], ["S", "1a", 0, 0, 0.2379], ["Cl", "1b", "1/3", "2/3", 0.7462], ["Cl", "3d", 0.4958, 0.5042, 0.2333], ["Cl", "3d", 0.8372, 0.1628, 0.7557]], "relaxed_in": "r²SCAN+U+rVV10 (U = 2.7 eV on Mo)", "before_relaxation": {"source": "a calculated one, made by putting other elements into a structure from the Materials Project or the Crystallography Open Database and relaxing it with the learned potential PET-OMat", "space_group": "P3m1", "cell": {"a": 6.67, "c": 6.916}, "sites": [["Mo", "3d", 0.1362, 0.8638, 0], ["S", "1a", 0, 0, 0.2508], ["Cl", "1b", "1/3", "2/3", 0.8101], ["Cl", "3d", 0.5009, 0.4991, 0.1908], ["Cl", "3d", 0.8376, 0.1624, 0.7643]]}}, "notes_on_the_results": {"notes": ["One compound that might be among its lowest competing phases, Mo₁₅S₁₉ (from the Materials Project, space group P6_3/m, with 68 atoms in its primitive cell), went uncalculated, so the energy above the hull may be too low.", "DFT reaches this structure both by itself and after a learned potential has taken the relaxation's first steps. No distortion of lower symmetry was looked for, except any that an order of spins or orbitals brings, so the crystal may be unstable against one.", "The crystal's relaxation moved far from the starting structure.", "Through its 1 S and 5 Cl, Mo shares edges with 4 Mo.", "The strongest bonds, judged by their lengths, form layers, and the shortest contact between those is Cl–Cl at 3.61 Å.", "Another structure of this formula, one from Alexandria in space group Cm, lies 1 meV per atom below the crystal, which counts as a tie, and has nearly the same volume.", "The magnetic order is undecided, since most of the net moment is that of Mo spins, alone or in chains or layers, on which the other spins' couplings largely cancel, and no order was obtained that differs only in that these alternate.", "In its magnetic order, a distortion strains the crystal by up to 1.5% and shifts atoms by up to 0.04 Å, which is averaged out in the structure that is given.", "Occupations of the d shells' natural orbitals, out of 1 for each spin, with U = 2.7 eV on Mo: Mo, majority 0.99, 0.98 × 2, 0.40, 0.35 and minority 0.32, 0.28, 0.10, 0.09 × 2.", "The band gap runs from the top of the valence bands at L in the majority spin to the bottom of the conduction bands at a point near k = (0, 0.49, 0.28) in the other. At their nearest, the two edges' k-points lie 0.24 Å⁻¹ apart. The least direct gap within one spin lies at L. Here k is in the reciprocal axes of the conventional cell.", "A U works against bonds between atoms of Mo or W, and favours moments in their place. In our tests the U stretched the Mo–Mo pairs of four halides 0.6 to 0.7 Å beyond their measured lengths, which r²SCAN alone missed by 0.2 to 0.3. It stretched two other crystals' by 0.2, and left several as they were. In this crystal, atoms of Mo or W have moments, and their polyhedra share edges or faces. Not all such neighbours really bond. But if these do, their moments, their couplings and the gap may be false, and a form with shorter bonds may be more stable.", "The gap in r²SCAN+U+rVV10 may be too narrow, but a U on Mo or W can also open a gap in a crystal that is really a metal."]}, "run_times": {"relaxation_and_ground_state": ["r²SCAN+U+rVV10 single point, 12 runs (spin-polarised): from 13 s to 37 s (both of those: 11 atoms, 48 k-points) on 4 vCPUs, summing to 4.7 min.", "r²SCAN+U+rVV10 single point, 18 runs (spin-polarised, light settings): from 7 s (11 atoms, 150 k-points) to 44 s (22 atoms, 72 k-points) on 16 vCPUs, summing to 4.2 min.", "r²SCAN+U+rVV10 search for the lowest filling of the orbitals, 2 runs (11 atoms, 18 k-points, spin-polarised, light settings): 6.2 to 7.4 min each on 4 vCPUs (Intel Xeon).", "r²SCAN+U+rVV10 relaxation, 16 runs (spin-polarised): from 7 s (11 atoms, 36 k-points, 2 steps) to 45 s (22 atoms, 24 k-points, 11 steps) on 16 vCPUs, summing to 5.9 min.", "r²SCAN+U+rVV10 relaxation (11 atoms, 3×3×3 k-mesh, spin-polarised, 7 steps): 39 s on 4 vCPUs (Intel Xeon).", "r²SCAN+U+rVV10 single point (11 atoms, 36 k-points, light settings): 20 s on 4 vCPUs (Intel Xeon).", "r²SCAN+U+rVV10 single point, 2 runs (22 atoms, spin-polarised, light settings): 20 s (72 k-points) and 41 s (24 k-points) on 16 vCPUs (AMD EPYC).", "r²SCAN+U+rVV10 single point with band energies, 2 runs (11 atoms, 160 k-points, spin-polarised): 21 s (bands at 30 k-points) and 27 s (bands at 77 k-points) on 16 vCPUs (AMD EPYC).", "Together these used 4.5 vCPU-hours."]}}